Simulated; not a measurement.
{"formula": "NdCuS2", "space_group": "P2_1/c", "property": "point defect", "of": {"defect": "interstitial H"}, "method": {"name": "HSE06 supercell at one k-point, with the atoms held where r²SCAN left them after a search in PBEsol, and corrected for its size", "program": "VASP 6.6.1, with our DFT code for the band gap and the permittivities, and pydefect 0.10.1 for the correction", "known_error": "Hydrogen's levels were 0.09 eV from measured ones on average in eight semiconductors."}, "notes": ["Charges from +1 to −1 were calculated, in a supercell of 48 atoms whose images lie 9.7 Å apart. There, at one mean-value k-point, away from Γ, VASP relaxed 13 defect structures with PBEsol, and then, with r²SCAN, the best at each charge that the defect held. A relaxation stops, often at its first step in the second functional, once it is predicted to gain under 4 meV more in the first or 8 meV in the second, and that gain is counted. One that runs out of steps may have up to 50 meV left. The size correction (after Kumagai and Oba) uses a static permittivity of 16.0 to 19.3 by axis.", "Only its likeliest places were calculated, so a lower one may have been missed. Only the nearest neighbours are listed, so longer bonds may be left out.", "The remaining notes are on the crystal's structure and ground state.", "Nd is calculated as trivalent, with its 4f electrons held in the core, so their moment and levels are left out. Its PAW file is pslibrary's, regenerated with an added f projector that was set by agreement with VASP.", "r²SCAN puts Cu's and Ag's filled d levels too high, so such a compound's gap is typically 0.6 to 1.1 eV too narrow, and can close."], "caution": "The crystal's structure or ground state is in some doubt; see the notes after the results.", "values": {"host_band_gap_eV": 2.07, "stable_charges": [1, -1], "transition_levels": [{"charges": "+1/-1", "above_valence_band_eV": 1.21, "below_conduction_band_eV": 0.85}]}, "structure": {"cell": {"a": 6.522, "b": 7.19, "c": 6.863, "beta": 97.74}, "sites": [["Nd", "4e", 0.191, 0.0514, 0.3013], ["Cu", "4e", 0.4232, 0.6594, 0.4465], ["S", "4e", 0.0861, 0.7256, 0.4983], ["S", "4e", 0.4128, 0.1154, 0.7239]], "relaxed_in": "r²SCAN", "starting_structure": "a measured one from the Crystallography Open Database"}, "ground_state": {"method": "r²SCAN", "program": "our DFT code", "energy_above_hull_meV_per_atom": 0, "magnetic_order_without_4f_moments": "none"}, "notes_on_the_results": {"notes": ["VASP then ran HSE06 on three of the defect's structures and on the perfect cell, with the atoms held. Those are the states that were stable in r²SCAN or might become so, and the hybrid hasn't tested any other charge. The valence-band top is the perfect cell's highest level, moved by r²SCAN's step from its k-point to the true top, and the gap of 2.1 eV is HSE06's by our DFT code. The 4f electrons of Nd are held in the core, so any band edge, level or trapping that they would bring is left out.", "As the Fermi level rises through the gap, the defect's charge goes from +1 to −1. (+1/−1) lies 1.21 eV above the valence-band top and 0.85 eV below the conduction-band bottom. It takes more than one electron at once (negative U), and there the charge 0 lies 0.36 eV higher.", "Counting from the valence-band top, the study from r²SCAN's energies, in the same gap, has (+1/−1) at 1.16 eV.", "At a charge of +1, it has 1 S at 1.38 Å. At a charge of −1, it has 2 Cu at 1.61 to 1.67 Å and 1 Nd at 2.26 Å.", "The remaining notes are on the crystal's structure and ground state.", "Learned potentials relaxed some other structures of this formula and put them higher, and DFT didn't calculate them, so one may still be lower."]}, "run_times": {"this_property": ["Our DFT code, r²SCAN single point (16 atoms, 36 k-points): 8 s on 4 vCPUs (AMD EPYC 9R45).", "Our DFT code, HSE06 single point with band energies (16 atoms, 54 k-points, bands at 1 k-point): 3.1 min on 16 vCPUs (AMD EPYC).", "Our DFT code, r²SCAN single point with band energies (16 atoms, 60 k-points, bands at 4 k-points): 22 s on 4 vCPUs (AMD EPYC).", "Our DFT code, r²SCAN DFPT Γ-point phonons, permittivity and Born charges with their ground state (16 atoms, 90 k-points, 384-point k-mesh for the field's response in a reduced basis): 13 min on 16 vCPUs (AMD EPYC).", "pydefect, finite-size charge corrections, 15 runs: 2 to 3 s each on 4 vCPUs (AMD EPYC), summing to 43 s.", "Its runs, timed or not, include those on the perfect crystal, and the semilocal search for the defect's structures."]}}